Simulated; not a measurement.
{"formula": "CrMnInC", "space_group": "P-3m1", "property": "relaxed structure and formation energy", "method": {"name": "r²SCAN", "program": "dft", "known_error": "On magnetic metals in our tests, it missed measured formation enthalpies by 0.08 eV per atom and volumes by 2% on average. Its competing phases and elements may have used any of our builds. Put on one zero, their energies agreed within 0.13 meV per atom in nine of ten, but about one magnetic run in fifty ended in another state."}, "notes": ["A learned potential took the relaxation's first steps, and DFT finished it. No distortion of lower symmetry was looked for, except any that an order of spins or orbitals brings, so the crystal may be unstable against one.", "The hull is built from a list of measured and predicted phases of these elements, in the same method. Most of those were relaxed by a learned potential and then loosely by DFT, which in a few left the potential's cell as it was.", "In our tests the cohesive energies of 22 transition metals missed by 0.4 eV per atom on average, and a compound carries its elements' errors in proportion.", "The states at the Fermi level are averaged over about 0.1 eV.", "A label such as C1 counts that element's sites, in the structure's order.", "Our list of phases has no other structure of this formula, so none was compared.", "r²SCAN puts the magnetic metals Cr, Fe and Co too low in energy beside many of their compounds, so one that has been made can seem unstable, most of all where that element is among its competing phases. In our tests, the formation energies of CoSb, Co₂P, Zr₂Co, HfCo₂, FeGe, FeSi and Cr₃Si lay about 0.1 to 0.2 eV per atom above measured ones, but those of Pt's alloys with Cr or Fe (CrPt₃, FePt, FePt₃ and Fe₃Pt) lay about as far below.", "r²SCAN can give a metal moments that are too large, or that the real one lacks, and can choose the wrong order."], "structure": {"cell": {"a": 3.058, "c": 13.204}, "sites": [["Cr", "2d", "1/3", "2/3", 0.0751], ["Mn", "2d", "1/3", "2/3", 0.4259], ["In", "2d", "1/3", "2/3", 0.7475], ["C", "1a", 0, 0, 0], ["C", "1b", 0, 0, 0.5]], "relaxed_in": "r²SCAN", "before_relaxation": {"source": "a calculated one from the Open Quantum Materials Database", "space_group": "P-3m1", "cell": {"a": 3.004, "c": 12.999}, "sites": [["Cr", "2d", "1/3", "2/3", 0.0758], ["Mn", "2d", "1/3", "2/3", 0.4251], ["In", "2d", "1/3", "2/3", 0.7505], ["C", "1a", 0, 0, 0], ["C", "1b", 0, 0, 0.5]]}}, "values": {"formation_energy_eV_per_atom": -0.037, "energy_above_hull_meV_per_atom": 12, "cohesive_energy_eV_per_atom": 4.22, "band_gap_eV": 0.0, "states_at_fermi_level_per_eV_per_atom": 0.29, "unenhanced_sommerfeld_coefficient_mJ_per_K2_per_mol_of_atoms": 0.7, "density_g_per_cm3": 7.26, "volume_Å3_per_atom": 13.36, "magnetic_order": "antiferromagnetic", "kind_of_order_is_decided_in_this_method": true, "net_moment_μB_per_formula_unit": 0.0, "dimensions_of_bonding": 3, "is_polar": false, "nearest_neighbours_Å": {"Mn–C": 2.02, "Cr–C": 2.03, "Mn–In": 2.89}, "neighbours": {"Cr": "3 C at 2.03 Å, 9 Cr (3 at 2.66 and 6 at 3.06 Å) and 3 In at 2.93 Å", "Mn": "3 C at 2.02 Å, 9 Mn (3 at 2.63 and 6 at 3.06 Å) and 3 In at 2.89 Å", "In": "3 Mn at 2.89 Å, 3 Cr at 2.93 Å and 6 In at 3.06 Å [anticuboctahedron]", "C1": "6 Cr at 2.03 Å [CCr₆ octahedron, angles 82 to 98°]", "C2": "6 Mn at 2.02 Å [CMn₆ octahedron, angles 82 to 98°]"}, "lowest_mixture_of_other_formulas": [{"formula": "Cr3C2", "space_group": "Pnma", "share_of_atoms": 0.417, "formation_energy_eV_per_atom": -0.004, "structure_is_from": "the Materials Project"}, {"formula": "Mn3InC", "space_group": "Pm-3m", "share_of_atoms": 0.341, "formation_energy_eV_per_atom": -0.112, "structure_is_from": "the Materials Project"}, {"formula": "MnIn4", "space_group": "Im-3m", "share_of_atoms": 0.227, "formation_energy_eV_per_atom": -0.039, "structure_is_by_analogy": true}, {"formula": "C", "share_of_atoms": 0.015}], "energy_above_that_mixture_meV_per_atom": 12}, "notes_on_the_results": {"notes": ["Through its 3 C, Cr shares edges with 3 Cr, and corners with 9 Cr (Cr–C–Cr 98 to 180°). Through its 3 C, Mn shares edges with 3 Mn, and corners with 9 Mn (Mn–C–Mn 98 to 180°). That count leaves out In.", "The formation energy is relative to antiferromagnetic bcc Cr, antiferromagnetic δ-Mn (lower in r²SCAN than its usual form), tetragonal In and graphite.", "Its electrons could fill whole bands, but these overlap the next by at least 1.03 eV."]}, "run_times": {"relaxation_and_ground_state": ["The learned potential PET-OMat, first guess at the structure, which DFT may not use (8 atoms): 7 s on 4 vCPUs (Intel Xeon).", "r²SCAN single point, 23 runs (8 atoms): from 9 s (441 k-points, light settings) to 2.6 min (441 k-points, spin-polarised, light settings) on 4 vCPUs (Intel Xeon), summing to 11 min.", "r²SCAN single point, 19 runs (spin-polarised): from 5 s (16 atoms, 338 k-points, light settings) to 31 s (16 atoms, 384 k-points, light settings) on 16 vCPUs, summing to 4.7 min.", "r²SCAN relaxation, 7 runs (spin-polarised): from 12 s (8 atoms, 432 k-points, 6 steps) to 55 s (16 atoms, 180 k-points, 10 steps) on 16 vCPUs, summing to 2.8 min.", "r²SCAN single point with band energies (16 atoms, 512 k-points, bands at 102 k-points, spin-polarised): 35 s on 16 vCPUs (Intel Xeon).", "Together these used 2.9 vCPU-hours."]}}